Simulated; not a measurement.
{"formula": "Mg2TiCo5B2", "space_group": "P4/mbm", "property": "relaxed structure and formation energy", "method": {"name": "r²SCAN", "program": "dft", "known_error": "On alloys and other crystals with few anions or none in our tests, it missed measured formation enthalpies by 0.05 eV per atom and volumes by 1.5% on average. Its competing phases and elements may have used any of our builds. Put on one zero, their energies agreed within 0.13 meV per atom in nine of ten, but about one magnetic run in fifty ended in another state."}, "notes": ["A learned potential took the relaxation's first steps, and DFT finished it. No distortion of lower symmetry was looked for, except any that an order of spins or orbitals brings, so the crystal may be unstable against one.", "The hull is built from a list of measured and predicted phases of these elements, in the same method. Most of those were relaxed by a learned potential and then loosely by DFT, which in a few left the potential's cell as it was.", "In our tests the cohesive energies of 22 transition metals missed by 0.4 eV per atom on average, and a compound carries its elements' errors in proportion.", "The states at the Fermi level are averaged over about 0.1 eV.", "A label such as Co1 counts that element's sites, in the structure's order.", "Our list of phases has no other structure of this formula, so none was compared.", "r²SCAN puts the magnetic metals Cr, Fe and Co too low in energy beside many of their compounds, so one that has been made can seem unstable, most of all where that element is among its competing phases. In our tests, the formation energies of CoSb, Co₂P, Zr₂Co, HfCo₂, FeGe, FeSi and Cr₃Si lay about 0.1 to 0.2 eV per atom above measured ones, but those of Pt's alloys with Cr or Fe (CrPt₃, FePt, FePt₃ and Fe₃Pt) lay about as far below."], "values": {"formation_energy_eV_per_atom": -0.177, "energy_above_hull_meV_per_atom": 158, "cohesive_energy_eV_per_atom": 4.59, "band_gap_eV": 0.0, "states_at_fermi_level_per_eV_per_atom": 0.33, "unenhanced_sommerfeld_coefficient_mJ_per_K2_per_mol_of_atoms": 0.77, "density_g_per_cm3": 6.35, "volume_Å3_per_atom": 10.8, "magnetic_order": "none", "list_of_orders": [{"order": "no moments", "energy_meV_per_magnetic_atom": -1.3}, {"order": "parallel spins on Co1 (0.4 μB on Co)", "energy_meV_per_magnetic_atom": 0}, {"order": "spins opposed in half of the Co1–Co1 pairs at 6.21 Å (0.3 μB on Co)", "energy_meV_per_magnetic_atom": 0.5}], "dimensions_of_bonding": 3, "is_polar": false, "nearest_neighbours_Å": {"Co–B": 2.02, "Ti–Co": 2.48, "Mg–B": 2.51}, "neighbours": {"Mg": "3 B (1 at 2.51 and 2 at 2.67 Å), 10 Co (2 at 2.61, 4 at 2.66 and 4 at 2.72 Å) and 2 Mg at 2.80 Å", "Ti": "8 Co at 2.48 Å and 2 Ti at 2.80 Å", "Co1": "4 B at 2.05 Å, 6 Co (4 at 2.51 and 2 at 2.80 Å) and 4 Mg at 2.61 Å", "Co2": "2 B at 2.02 Å (88° apart), 2 Ti at 2.48 Å, 4 Co (1 at 2.51, 1 at 2.60 and 2 at 2.80 Å) and 4 Mg (2 at 2.66 and 2 at 2.72 Å)", "B": "6 Co (4 at 2.02 and 2 at 2.05 Å) and 3 Mg (1 at 2.51 and 2 at 2.67 Å)"}, "shortest_distances_of_other_pairs_Å": {"Mg–Ti": 3.23}, "lowest_mixture_of_other_formulas": [{"formula": "Co", "share_of_atoms": 0.5}, {"formula": "TiB2", "space_group": "P6/mmm", "share_of_atoms": 0.3, "formation_energy_eV_per_atom": -1.115, "structure_is_from": "the Materials Project"}, {"formula": "Mg", "share_of_atoms": 0.2}], "energy_above_that_mixture_meV_per_atom": 158}, "structure": {"cell": {"a": 8.784, "c": 2.799}, "sites": [["Mg", "4g", 0.1774, 0.6774, 0], ["Ti", "2a", 0, 0, 0], ["Co", "2c", 0, 0.5, 0.5], ["Co", "8j", 0.0685, 0.2224, 0.5], ["B", "4g", 0.3792, 0.8792, 0]], "relaxed_in": "r²SCAN", "before_relaxation": {"source": "a calculated one from the Alexandria database", "space_group": "P4/mbm", "cell": {"a": 8.861, "c": 2.822}, "sites": [["Mg", "4g", 0.1774, 0.6774, 0], ["Ti", "2a", 0, 0, 0], ["Co", "2c", 0, 0.5, 0.5], ["Co", "8j", 0.0684, 0.2221, 0.5], ["B", "4g", 0.3793, 0.8793, 0]]}}, "notes_on_the_results": {"notes": ["The formation energy is relative to hcp Mg, ω-Ti (lower in r²SCAN than its usual form), ferromagnetic fcc Co (lower in r²SCAN than its usual form) and α-rhombohedral B.", "This is the lowest state found from eight collinear starts. The list's distances and energies, per magnetic atom, are from rougher runs with fewer k-points, on the structure relaxed from parallel spins. With the two compared states relaxed and with the full k-points, this state lies 1.7 meV per magnetic atom below the state whose large Co spins are parallel. The atoms that count as magnetic here are 1/5 of the Co."]}, "run_times": {"relaxation_and_ground_state": ["The learned potential PET-OMat, first guess at the structure, which DFT may not use (20 atoms): 8 s on 4 vCPUs (Intel Xeon).", "r²SCAN single point, 3 runs (20 atoms): from 22 s (224 k-points, light settings) to 62 s (40 k-points, spin-polarised) on 4 vCPUs (Intel Xeon), summing to 2.3 min.", "r²SCAN single point, 17 runs (spin-polarised): from 16 s (20 atoms, 224 k-points, light settings) to 2.8 min (40 atoms, 162 k-points, light settings) on 16 vCPUs (Intel Xeon), summing to 16 min.", "r²SCAN relaxation, 4 runs: from 10 s (20 atoms, 162 k-points, 5 steps) to 12 min (40 atoms, 192 k-points, spin-polarised, 6 steps) on 16 vCPUs (Intel Xeon), summing to 19 min.", "r²SCAN single point with band energies (20 atoms, 224 k-points, bands at 125 k-points): 28 s on 16 vCPUs (Intel Xeon).", "Together these used 9.8 vCPU-hours."]}}